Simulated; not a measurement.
{"formula": "ZrNi", "space_group": "Cmcm", "property": "optical response and colour of a metal", "method": {"name": "r²SCAN", "program": "dft", "known_error": "In our tests on 21 metals, its reflectance near 633 nm missed the measured one by 4 percentage points in the median, but by 19 to 28 in copper, TiN and AuAl₂, and in an earlier test by 38 in VN."}, "notes": ["The spectrum is that of independent particles, without local fields or spin–orbit coupling. The free electrons' damping isn't calculated, but taken as 0.1 eV. The transitions between bands are smeared by 0.1 eV, and their lifetimes, which would smooth peaks and dips, are left out.", "A reflectance is a flat surface's at normal incidence, and the colour is that of its mirror reflection in daylight. They and ε are means over polarisations. The film is free-standing and has that mean ε, and the sunlight is AM1.5G. The sphere is far smaller than the wavelength, and a value for a range is a mean over photon energy.", "The lowest plasmon is taken as the first energy at which ε₁ rises through zero with an ε₂ under 2, or under 5 if that zero is sharp. The strongest peak of energy loss can lie far higher. Over 8 eV ε₁ often grazes zero, so the plasmon can be many eV wide, and another zero could have counted. Its energy hasn't been tested against measurement."], "values": {"unscreened_plasma_energy_of_free_electrons_eV": 3.68, "least_unscreened_plasma_energy_over_polarisations_eV": 3.3, "polarisation_of_plasmon_and_onset": "along a", "lowest_plasmon_eV": 15.49, "interband_onset_eV": null, "reflectance_percent": {"450 nm": 50, "550 nm": 54, "633 nm": 55, "650 nm": 55}, "permittivity_at_633_nm": {"ε1": 0.18, "ε2": 21}, "interband_ε2": {"0.5 eV": 64, "0.75 eV": 55, "1 eV": 43, "1.25 eV": 36, "1.5 eV": 25, "2 eV": 21, "3 eV": 18, "5 eV": 9.6}, "colour_CIELAB": {"L*": 78, "a*": 0, "b*": 3, "C*": 3}, "sunlight_absorbed_by_an_opaque_piece_percent": 41, "daylight_through_a_10_nm_film_percent": 22, "width_of_hyperbolic_range_eV": 0.0, "absorption_of_a_small_sphere_in_water_um2_per_um3": {"400 to 700 nm": 13, "700 to 1350 nm": 4.9}, "mean_interband_ε2_from_800_to_2500_nm": 43}, "structure": {"cell": {"a": 3.266, "b": 10.022, "c": 4.044}, "sites": [["Zr", "4c", 0, 0.1381, 0.25], ["Ni", "4c", 0, 0.4169, 0.25]], "relaxed_in": "r²SCAN", "starting_structure": "a measured one from the Crystallography Open Database"}, "ground_state": {"method": "r²SCAN", "program": "dft", "energy_above_hull_meV_per_atom": 0, "magnetic_order": "none"}, "notes_on_the_results": {"notes": ["The free electrons' plasma energy is 3.68 eV (4.2 along a, 3.5 along b and 3.3 along c). The plasmon is given for light polarised along a, where the crystal conducts best. That polarisation's ε₁ first rises through zero at 0.80 eV, but with an ε₂ of 51 that is too damped to count as a plasmon. The lowest zero that is sharp, or has little loss, is the plasmon at 15.49 eV.", "For light polarised along a, the ε₂ of the transitions between bands is already over 1 at 0.3 eV, the lowest energy that is looked at, so no onset is given. A clear window, in which it stays under 1 just above the plasmon, is looked for only where the plasmon lies under 5 eV.", "At 633 nm, by axis, ε is −6.3 + 22i along a, 2.9 + 19i along b and 4.0 + 22i along c. Depending on the polarisation, it reflects 61% along a, 51% along b and 53% along c, a contrast of 11 points by the unrounded values.", "The absorption of a small sphere of it in water has no strong, clear peak between 0.5 and 5 eV, but rises to 53 μm² per μm³ by 5 eV. The sphere's plasmon needs ε₁ near −3.5 and a small ε₂.", "From 1.39 eV to 3.03 eV, ε₁ is negative for one polarisation and positive for another, and that is the widest of several such stretches. But to count as hyperbolic it has to be larger in size than ε₂ in both, and no such range is 0.05 eV wide. Within that stretch it comes nearest at 1.64 eV, where ε is −7.3 + 30i along a, 0.64 + 18i along b and 5.4 + 22i along c."]}, "run_times": {"this_property": ["r²SCAN single point with independent-particle optics (4 atoms, 864 k-points, 41 empty bands): 9.3 min on 4 vCPUs (AMD EPYC)."]}}